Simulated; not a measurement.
{"formula": "YOsGeSi", "space_group": "P2_1/m", "property": "Mössbauer parameters", "of": {"nucleus": "189Os"}, "method": {"name": "r²SCAN", "program": "dft", "known_error": "These runs use's own PAW data, which differ from the ground state's."}, "notes": ["The parameters are for atoms at rest. Velocities are for the γ ray of 36.2 keV. The coupling is eQVzz, for the ground level's tabulated quadrupole moment Q of +860 mb (Stone, IAEA, INDC(NDS)-0833, 2021).", "The isomer shift is against a source of ¹⁸⁹Ir, from the density at the nucleus by a straight line that is fitted to the measured shifts of 5 sites. So few sites, none of them in an alloy, make the known error itself unsure, and three of them are complex ions, which we calculated in salts of our own choice. We haven't compared this nucleus's calculated couplings with measured ones.", "Spin–orbit coupling is left out, which can move the gradients at and beside Os. In our tests it moved some heavy elements' by next to nothing, and Bi's in Bi₂Se₃ by over half."], "values": {"sites": {"Os": {"isomer_shift_mm_per_s": -0.03, "quadrupole_coupling_mm_per_s": -9.4, "Vzz_1e21_V_per_m2": -13.2, "asymmetry": 0.32, "Vzz_axis": "towards a neighbouring Si"}}}, "structure": {"cell": {"a": 4.417, "b": 4.139, "c": 8.243, "beta": 100.5}, "sites": [["Y", "2e", 0.1157, 0.25, 0.2109], ["Os", "2e", 0.3793, 0.25, 0.6099], ["Ge", "2e", 0.4193, 0.25, 0.9046], ["Si", "2e", 0.8359, 0.25, 0.5027]], "relaxed_in": "r²SCAN", "starting_structure": "a guess, made by putting other elements into another crystal's structure, and relaxing or resizing it with learned potentials"}, "ground_state": {"method": "r²SCAN", "program": "dft", "energy_above_hull_meV_per_atom": 0, "magnetic_order": "none"}, "notes_on_the_results": {"notes": ["By Löwdin's projections in the DFT code, Os's d orbitals hold 7.28 electrons, and dxy + dx²−y² − (dxz + dyz)/2 − dz² is 0.00, with z along the axis of Vzz. These counts move charge from anions to cations, so they compare only between sites with like neighbours, and to about 0.03 electron. A positive imbalance makes Vzz more positive, but uneven p orbitals, which aren't counted, often outweigh it."]}, "run_times": {"this_property": ["r²SCAN single point with electric field gradients (8 atoms, 2,560 k-points): 57 s on 16 vCPUs (Intel Xeon).", "r²SCAN single point with electric field gradients on a coarser k-mesh as a check (8 atoms, 1,320 k-points): 2.3 min on 4 vCPUs (Intel Xeon).", "r²SCAN single point (8 atoms, 600 k-points): 24 s on 16 vCPUs (Intel Xeon).", "Together these used 31 vCPU-minutes."]}}